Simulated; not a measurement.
{"formula": "Y4N2Se2S", "space_group": "C2/m", "property": "electronic permittivity and Born charges", "method": {"name": "HSE06 perturbation theory, with the ions held, on the structure from r²SCAN", "program": "dft", "known_error": "In our tests of HSE06 on 19 crystals without moments, the electronic permittivity was typically 2% from the measured one, and at worst 35% too low."}, "notes": ["The indices and the reflectance, at normal incidence, hold well below the gap and above the vibrations, and the polarisability is by Clausius and Mossotti's relation. A single permittivity is a mean over directions, and the single index and the reflectance follow from the mean electronic permittivity. The principal indices are listed lowest first, and the birefringence is their spread.", "Tensors have x along a and y in the plane of a and b, and a Born tensor is that of the atom at its site's listed position, with a row for each direction of the field. An element's sites are numbered in the structure's order.", "The structure's stability wasn't tested in HSE06.", "The remaining notes are on the crystal's structure and ground state.", "The gap in r²SCAN is typically 20 to 30% too narrow, by our tests."], "structure": {"cell": {"a": 13.254, "b": 3.905, "c": 10.077, "beta": 129.8}, "sites": [["Y", "4i", 0.241, 0, 0.3561], ["Y", "4i", 0.4415, 0, 0.1438], ["N", "4i", 0.3531, 0, 0.6403], ["Se", "4i", 0.165, 0, 0.7725], ["S", "2a", 0, 0, 0]], "relaxed_in": "r²SCAN", "starting_structure": "a calculated one, made by putting other elements into a structure from the Materials Project or the Crystallography Open Database and relaxing it with the learned potential PET-OMat"}, "values": {"electronic_permittivity": 5.89, "refractive_index": 2.43, "principal_refractive_indices": [2.374, 2.435, 2.469], "birefringence": 0.096, "reflectance_below_the_gap": 0.173, "electronic_polarisability_Å3_per_formula_unit": 29.6, "electronic_permittivity_tensor": [[5.93, 0, -0.01], [0, 6.1, 0], [-0.01, 0, 5.63]], "born_charges_e": [{"site": "Y1", "mean": 3.68, "tensor": [[2.8, 0, -0.42], [0, 4.11, 0], [-0.39, 0, 4.13]]}, {"site": "Y2", "mean": 3.58, "tensor": [[4.22, 0, 0.57], [0, 3.45, 0], [0.59, 0, 3.07]]}, {"site": "N", "mean": -3.64, "tensor": [[-3.08, 0, -0.79], [0, -3.49, 0], [-0.68, 0, -4.35]]}, {"site": "Se", "mean": -2.35, "tensor": [[-2.67, 0, 0.32], [0, -2.76, 0], [0.29, 0, -1.63]]}, {"site": "S", "mean": -2.53, "tensor": [[-2.55, 0, 0.63], [0, -2.61, 0], [0.4, 0, -2.43]]}]}, "ground_state": {"method": "r²SCAN", "program": "dft", "energy_above_hull_meV_per_atom": 0, "magnetic_order": "none"}, "run_times": {"this_property": ["HSE06 single point (9 atoms, 24 k-points): 10 s on 16 vCPUs (AMD EPYC).", "HSE06 DFPT permittivity and Born charges with their ground state (9 atoms, 24 k-points, further k-points of its own for the field's response): 1.9 min on 16 vCPUs (AMD EPYC).", "Together these used 33 vCPU-minutes."]}}